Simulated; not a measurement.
{"series": "Ions by the loss of Cl from FeCl2(CO)ₙ, in the gas", "what_changes": "the number of CO ligands, n", "about": "These values are gathered from the members' own records, and the series may have further members that aren't given here. A pair of members is compared in the methods that have both. The methods disagree on it if two put it in opposite orders, each by more than any stated margin, and it's otherwise too close to tell if one is within that margin. Signs are counted likewise. A percentage is null where the mean size is within the margin. Agreement between methods doesn't show that they're right.", "quantities": [{"quantity": "the threshold at 0 K of dissociative attachment, with the electron on what is lost, in eV", "methods_and_checks": ["A threshold is the least energy that an electron has to bring for the parts at rest, with no barrier or resonance calculated, and a negative one means that the step gives out energy. Single points in PySCF, in a triple-zeta basis with diffuse functions (quadruple zeta for CCSD(T)), on ωB97X-D3(BJ) structures, with a shared spin–orbit shift and, unless the value is vertical, zero-point energy. A member may never have been made. Each ion has the lowest form that any start reached. Other isomers weren't searched for, and may lie lower. Thresholds of attachment aren't checked against measurements."], "members": [{"member": "e⁻ + FeCl2 → FeCl + Cl⁻", "note": "The methods disagree on the spin of FeCl: the quartet is lower in ωB97M-V, by up to 0.14 eV. The relaxed FeCl is taken as the sextet in every method.", "ωB97M-V": 1.22, "PBE0-D3(BJ)": 1.12, "r²SCAN-D4": 1.17, "B2GP-PLYP-D3(BJ)": 1.11, "CCSD(T)": 1.16}, {"member": "e⁻ + FeCl2(CO) → FeCl(CO) + Cl⁻", "note": "In the reference determinant of B2GP-PLYP-D3(BJ), FeCl(CO) is a mixture of spins (⟨S²⟩ is 4.22, against 3.75 for a pure quartet), which makes B2GP-PLYP-D3(BJ) less sure.", "ωB97M-V": 0.15, "PBE0-D3(BJ)": 0.0, "r²SCAN-D4": -0.21, "B2GP-PLYP-D3(BJ)": 0.3, "CCSD(T)": 0.12}, {"member": "e⁻ + FeCl2(CO)2 → FeCl(CO)2 + Cl⁻", "note": "The methods disagree on the spin of FeCl(CO)2: the doublet is lower in r²SCAN-D4 and B2GP-PLYP-D3(BJ), by up to 0.22 eV. The relaxed FeCl(CO)2 is taken as the quartet in every method. In the reference determinant of B2GP-PLYP-D3(BJ), FeCl(CO)2 is a mixture of spins (⟨S²⟩ is 4.12, against 3.75 for a pure quartet), which makes B2GP-PLYP-D3(BJ) less sure.", "ωB97M-V": -0.11, "PBE0-D3(BJ)": -0.24, "r²SCAN-D4": -0.47, "B2GP-PLYP-D3(BJ)": -0.12, "CCSD(T)": -0.02}, {"member": "e⁻ + FeCl2(CO)3 → FeCl(CO)3 + Cl⁻", "note": "The methods disagree on the spin of FeCl2(CO)3: the triplet is lower in r²SCAN-D4, by up to 0.37 eV. The relaxed FeCl2(CO)3 is taken as the quintet in every method. The methods disagree on the spin of FeCl2(CO)3: the singlet is lower in r²SCAN-D4, by up to 0.57 eV. The relaxed FeCl2(CO)3 is taken as the quintet in every method. Its own record has more doubts.", "PBE0-D3(BJ)": -0.8, "r²SCAN-D4": -1.61, "B2GP-PLYP-D3(BJ)": -1.38}, {"member": "e⁻ + FeCl2(CO)4 → FeCl(CO)4 + Cl⁻", "ωB97M-V": -0.83, "PBE0-D3(BJ)": -1.12, "r²SCAN-D4": -1.24, "B2GP-PLYP-D3(BJ)": -1.82}]}, {"quantity": "the threshold at 0 K of dissociative ionisation, in eV", "methods_and_checks": ["A threshold is the least energy that an electron has to bring for the parts at rest, with no barrier or resonance calculated, and a negative one means that the step gives out energy. Single points in PySCF, in a triple-zeta basis with diffuse functions (quadruple zeta for CCSD(T)), on ωB97X-D3(BJ) structures, with a shared spin–orbit shift and, unless the value is vertical, zero-point energy. A member may never have been made. Each ion has the lowest form that any start reached. Other isomers weren't searched for, and may lie lower. The check that follows covers only the members that are marked as within it. On 16 measured thresholds of dissociative ionisation (of halomethanes, three hydrides and three carbonyls), ωB97M-V is off by a mean of 0.25 eV (2.1%), which passes the limit of 3% that was set beforehand, as do its trends."], "members": [{"member": "e⁻ + FeCl2 → FeCl⁺ + Cl + 2 e⁻", "ωB97M-V": 12.63, "PBE0-D3(BJ)": 12.61, "r²SCAN-D4": 12.71, "B2GP-PLYP-D3(BJ)": 12.6, "CCSD(T)": 12.69}, {"member": "e⁻ + FeCl2(CO) → FeCl(CO)⁺ + Cl + 2 e⁻", "ωB97M-V": 11.75, "PBE0-D3(BJ)": 11.73, "r²SCAN-D4": 11.94, "B2GP-PLYP-D3(BJ)": 11.66, "CCSD(T)": 11.74}, {"member": "e⁻ + FeCl2(CO)2 → FeCl(CO)2⁺ + Cl + 2 e⁻", "ωB97M-V": 11.17, "PBE0-D3(BJ)": 11.15, "r²SCAN-D4": 11.36, "B2GP-PLYP-D3(BJ)": 11.08, "CCSD(T)": 11.2}, {"member": "e⁻ + FeCl2(CO)3 → FeCl(CO)3⁺ + Cl + 2 e⁻", "note": "The methods disagree on the spin of FeCl2(CO)3: the triplet is lower in r²SCAN-D4, by up to 0.37 eV. The relaxed FeCl2(CO)3 is taken as the quintet in every method. The methods disagree on the spin of FeCl2(CO)3: the singlet is lower in r²SCAN-D4, by up to 0.57 eV. The relaxed FeCl2(CO)3 is taken as the quintet in every method.", "ωB97M-V": 10.54, "PBE0-D3(BJ)": 10.45, "r²SCAN-D4": 10.5, "B2GP-PLYP-D3(BJ)": 10.42}, {"member": "e⁻ + FeCl2(CO)4 → FeCl(CO)4⁺ + Cl + 2 e⁻", "note": "The quintet of FeCl(CO)4⁺ lies too close to its singlet to be sure of its spin.", "ωB97M-V": 10.68, "PBE0-D3(BJ)": 10.63, "r²SCAN-D4": 10.73, "B2GP-PLYP-D3(BJ)": 10.63}], "agreement": {"margin": 0.05, "all methods": {"on_each_member's_sign": {"agree": 5, "disagree": 0}, "on_each_pair's_order": {"agree": 10, "disagree": 0}}, "PBE0-D3(BJ) against ωB97M-V": {"on_each_member's_sign": {"agree": 5, "disagree": 0}, "on_each_pair's_order": {"agree": 10, "disagree": 0}, "mean_difference": -0.04, "mean_absolute_difference_as_percent_of_the_mean_size": 0.4, "mean_absolute_difference_in_changes_between_members_as_percent_of_their_mean_size": 3.2}, "r²SCAN-D4 against ωB97M-V": {"on_each_member's_sign": {"agree": 5, "disagree": 0}, "on_each_pair's_order": {"agree": 10, "disagree": 0}, "mean_difference": 0.094, "mean_absolute_difference_as_percent_of_the_mean_size": 1.0, "mean_absolute_difference_in_changes_between_members_as_percent_of_their_mean_size": 11.4}, "B2GP-PLYP-D3(BJ) against ωB97M-V": {"on_each_member's_sign": {"agree": 5, "disagree": 0}, "on_each_pair's_order": {"agree": 10, "disagree": 0}, "mean_difference": -0.076, "mean_absolute_difference_as_percent_of_the_mean_size": 0.7, "mean_absolute_difference_in_changes_between_members_as_percent_of_their_mean_size": 4.2}, "CCSD(T) against ωB97M-V": {"on_each_member's_sign": {"agree": 3, "disagree": 0}, "on_each_pair's_order": {"agree": 3, "disagree": 0}, "mean_difference": 0.0267, "mean_absolute_difference_as_percent_of_the_mean_size": 0.3, "mean_absolute_difference_in_changes_between_members_as_percent_of_their_mean_size": 4.8}}}, {"quantity": "the threshold at 0 K of dissociative attachment, with the electron on what remains, in eV", "methods_and_checks": ["A threshold is the least energy that an electron has to bring for the parts at rest, with no barrier or resonance calculated, and a negative one means that the step gives out energy. Single points in PySCF, in a triple-zeta basis with diffuse functions (quadruple zeta for CCSD(T)), on ωB97X-D3(BJ) structures, with a shared spin–orbit shift and, unless the value is vertical, zero-point energy. A member may never have been made. Each ion has the lowest form that any start reached. Other isomers weren't searched for, and may lie lower. Thresholds of attachment aren't checked against measurements."], "members": [{"member": "e⁻ + FeCl2 → FeCl⁻ + Cl", "ωB97M-V": 3.05, "PBE0-D3(BJ)": 3.12, "r²SCAN-D4": 3.07, "B2GP-PLYP-D3(BJ)": 3.12, "CCSD(T)": 3.05}, {"member": "e⁻ + FeCl2(CO) → FeCl(CO)⁻ + Cl", "note": "In ωB97M-V, FeCl(CO)⁻ is a mixture of spins (⟨S²⟩ is 2.46, against 2.00 for a pure triplet), and no energy is corrected for that.", "ωB97M-V": 2.32, "PBE0-D3(BJ)": 2.16, "r²SCAN-D4": 1.9, "B2GP-PLYP-D3(BJ)": 2.31, "CCSD(T)": 1.98}, {"member": "e⁻ + FeCl2(CO)2 → FeCl(CO)2⁻ + Cl", "note": "ωB97M-V is 0.39 eV from CCSD(T) for this value, so the main value is unsure. CCSD(T) is unsure, since its triples move it by 0.70 eV for this value. Its own record has more doubts.", "ωB97M-V": 1.66, "PBE0-D3(BJ)": 1.23, "r²SCAN-D4": 0.57, "B2GP-PLYP-D3(BJ)": 1.47, "CCSD(T)": 1.28}, {"member": "e⁻ + FeCl2(CO)3 → FeCl(CO)3⁻ + Cl", "note": "The methods disagree on the spin of FeCl2(CO)3: the triplet is lower in r²SCAN-D4, by up to 0.37 eV. The relaxed FeCl2(CO)3 is taken as the quintet in every method. The methods disagree on the spin of FeCl2(CO)3: the singlet is lower in r²SCAN-D4, by up to 0.57 eV. The relaxed FeCl2(CO)3 is taken as the quintet in every method. Its own record has more doubts.", "ωB97M-V": 0.65, "PBE0-D3(BJ)": -0.03, "r²SCAN-D4": -1.05, "B2GP-PLYP-D3(BJ)": 0.14}, {"member": "e⁻ + FeCl2(CO)4 → FeCl(CO)4⁻ + Cl", "note": "ωB97M-V lies 0.57 eV outside the other functionals' range for this value, so the main value is unsure. In smaller compounds of transition metals where it did so, CCSD(T) usually lay towards the others. The double hybrid lies 1.63 eV outside the other functionals' range for this value. Either side may be wrong, as where one determinant describes a species badly.", "ωB97M-V": 0.49, "PBE0-D3(BJ)": -0.08, "r²SCAN-D4": -0.51, "B2GP-PLYP-D3(BJ)": -2.14}], "agreement": {"margin": 0.05, "all methods": {"on_each_member's_sign": {"agree": 3, "disagree": 2}, "on_each_pair's_order": {"agree": 9, "disagree": 1}}, "PBE0-D3(BJ) against ωB97M-V": {"on_each_member's_sign": {"agree": 3, "disagree": 1, "too_close_to_tell": 1}, "on_each_pair's_order": {"agree": 9, "disagree": 0, "too_close_to_tell": 1}, "mean_difference": -0.354, "mean_absolute_difference_as_percent_of_the_mean_size": 23.4, "mean_absolute_difference_in_changes_between_members_as_percent_of_their_mean_size": 28.1}, "r²SCAN-D4 against ωB97M-V": {"on_each_member's_sign": {"agree": 3, "disagree": 2}, "on_each_pair's_order": {"agree": 9, "disagree": 1}, "mean_difference": -0.838, "mean_absolute_difference_as_percent_of_the_mean_size": 51.8, "mean_absolute_difference_in_changes_between_members_as_percent_of_their_mean_size": 60.5}, "B2GP-PLYP-D3(BJ) against ωB97M-V": {"on_each_member's_sign": {"agree": 4, "disagree": 1}, "on_each_pair's_order": {"agree": 10, "disagree": 0}, "mean_difference": -0.654, "mean_absolute_difference_as_percent_of_the_mean_size": 41.7, "mean_absolute_difference_in_changes_between_members_as_percent_of_their_mean_size": 86.9}, "CCSD(T) against ωB97M-V": {"on_each_member's_sign": {"agree": 3, "disagree": 0}, "on_each_pair's_order": {"agree": 3, "disagree": 0}, "mean_difference": -0.24, "mean_absolute_difference_as_percent_of_the_mean_size": 10.2, "mean_absolute_difference_in_changes_between_members_as_percent_of_their_mean_size": 27.3}}}]}